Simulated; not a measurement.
{"formula": "Na2CO3", "space_group": "P6_3/mmc", "property": "band gap under pressure", "method": {"name": "r²SCAN, from cells of slightly less and more volume with the shape and atoms relaxed, at 0 K", "program": "dft", "known_error": "In our tests of r²SCAN on nine mostly stiff crystals without moments, the gap's dE/d ln V was on average 1.0 eV from the measured one and its dE/dP 7 meV per GPa, though a soft crystal's error per GPa can be many times that."}, "notes": ["The remaining notes are on the crystal's structure and ground state.", "A real form can lie above another if it is made at high pressure or temperature. DFT can also misrank two forms, as r²SCAN puts rutile above anatase, and hcp Co above bcc.", "The gap in r²SCAN is typically 20 to 30% too narrow, by our tests."], "caution": "Some of these results are doubtful; see the notes after them.", "structure": {"cell": {"a": 5.216, "c": 6.132}, "sites": [["Na", "2a", 0, 0, 0], ["Na", "2c", "1/3", "2/3", 0.25], ["C", "2d", "1/3", "2/3", 0.75], ["O", "6h", 0.809, 0.618, 0.25]], "relaxed_in": "r²SCAN", "starting_structure": "a calculated one from the Materials Project"}, "values": {"gap_slope_with_pressure_meV_per_GPa": 92.0, "gap_slope_with_log_volume_eV": -4.17, "least_direct_gap_slope_with_log_volume_eV": -4.17, "hydrostatic_bulk_modulus_GPa": 45.3}, "measured": ["Measured on Na2CO3 (C2/m): bulk modulus 41 GPa (single crystal, 295 K, single-crystal X-ray diffraction in a diamond anvil cell)."], "ground_state": {"method": "r²SCAN", "program": "dft", "energy_above_hull_meV_per_atom": 27, "band_gap_eV": 3.98, "magnetic_order": "none"}, "notes_on_the_results": {"notes": ["With 2% less and more volume (steps of 0.02 in ln V), and the shape and atoms relaxed, the pressure changes by +0.95 and −0.86 GPa, which is a bulk modulus of 45.3 GPa. Each 1% of volume changes a by 0.15% and c by 0.70%.", "The r²SCAN gap changes by +84 meV when squeezed and by −82 meV when stretched, so dE/d ln V is −4.17 eV and dE/dP is 92.0 meV per GPa.", "The gap stays direct, so the least direct gap has nearly the same slope.", "In this method a strain lowers the structure's energy, so it is mechanically unstable, and these results are for it with its symmetry kept.", "The remaining notes are on the crystal's structure and ground state.", "The crystal lies 27 meV per atom above another structure of this formula, one built by analogy with a form of K₂CO₃, in space group P2_1/c."]}, "run_times": {"this_property": ["r²SCAN relaxation in a fixed cell, 4 runs (12 atoms, 294 k-points): from 4 s (1 step) to 7 s (3 steps) on 16 vCPUs (AMD EPYC), summing to 23 s.", "r²SCAN relaxation in a fixed cell (12 atoms, 294 k-points, 2 steps): 12 s on 4 vCPUs (AMD EPYC).", "r²SCAN single point with band energies, 3 runs (12 atoms, 100 k-points, bands at 33 k-points): 6 s each on 4 vCPUs (AMD EPYC), summing to 18 s.", "Together these used 8.1 vCPU-minutes."]}}